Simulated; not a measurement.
{"formula": "SrRhSi2", "space_group": "R-3m", "property": "electric field gradients and quadrupole couplings", "method": {"name": "r²SCAN", "program": "dft", "known_error": "In our tests on 74 crystals, 83 quadrupole couplings of various elements lay typically 10% from the measured ones, and within 25% four times in five, though small ones can be far off."}, "notes": ["The gradients are for atoms at rest. Vzz is the tensor's principal value of largest size. A coupling is the size of eQVzz/h, for the isotope's tabulated quadrupole moment Q (Stone, IAEA, INDC(NDS)-0833, 2021)."], "caution": "Some of these results are doubtful; see the notes after them.", "structure": {"cell": {"a": 4.075, "c": 16.776}, "sites": [["Sr", "3a", 0, 0, 0], ["Rh", "3b", 0, 0, 0.5], ["Si", "6c", 0, 0, 0.2045]], "relaxed_in": "r²SCAN", "starting_structure": "a calculated one from the Alexandria database"}, "values": {"sites": {"Sr": {"Vzz_1e21_V_per_m2": 0.1, "asymmetry": 0.0, "Vzz_axis": "along c (towards a neighbouring Si)", "isotope": "87Sr", "quadrupole_coupling_size_MHz": 0.77, "highest_NQR_line_MHz": 0.128}, "Rh": {"Vzz_1e21_V_per_m2": 7.97, "asymmetry": 0.0}, "Si": {"Vzz_1e21_V_per_m2": 1.69, "asymmetry": 0.0}}}, "ground_state": {"method": "r²SCAN", "program": "dft", "energy_above_hull_meV_per_atom": 75, "magnetic_order": "none"}, "notes_on_the_results": {"notes": ["At Sr, a coarser mesh of k-points changes the gradient by 15%.", "At Rh and Si, a coarser mesh of k-points may change the gradient by up to a quarter, or by 0.04 × 10²¹ V/m² where it is small.", "The remaining notes are on the crystal's structure and ground state.", "Another structure of this formula, one from Alexandria in space group P2_1/m, lies 57 meV per atom below the crystal."]}, "run_times": {"this_property": ["r²SCAN single point with electric field gradients (4 atoms, 12,544 k-points): 14 s on 16 vCPUs (Intel Xeon).", "r²SCAN single point with electric field gradients (4 atoms, 5,324 k-points): 29 s on 4 vCPUs (Intel Xeon).", "Together these used 5.7 vCPU-minutes."]}}